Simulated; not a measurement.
{"formula": "Sc2MoAl3", "space_group": "R-3m", "property": "Bader charges", "method": {"name": "r²SCAN, with Bader's analysis of the density", "program": "our DFT code", "known_error": "In our tests on over 100 crystals, our DFT code's and VASP's mean charges of an element differed by 0.01 e in the median, and by about 0.3 e at most, in perchlorates, where our DFT code's match a calculation with all the electrons."}, "notes": ["A Bader charge is not an oxidation state: in a salt it's usually smaller, and in an alloy it also counts how the atoms share the space.", "Our own script averages the atoms' charges, and gives any maximum of the density on a bond between two like atoms of a non-metal or metalloid to those atoms.", "Electrons between the atoms, as in an electride, count as an atom's unless the density has a maximum there.", "The remaining notes are on the crystal's structure and ground state.", "r²SCAN can give a metal moments that are too large, or that the real one lacks, and can choose the wrong order."], "caution": "The crystal's structure or ground state is in some doubt; see the notes after the results.", "values": {"mean_charges_e": {"Sc": 1.44, "Mo": -2.49, "Al": -0.13}, "mean_basin_volumes_Å3": {"Sc": 12.4, "Mo": 30.6, "Al": 17.7}}, "structure": {"cell": {"a": 5.372, "c": 13.026}, "sites": [["Sc", "6c", 0, 0, 0.3711], ["Mo", "3a", 0, 0, 0], ["Al", "9d", 0.5, 0, 0.5]], "relaxed_in": "r²SCAN", "starting_structure": "a calculated one from the Alexandria database"}, "ground_state": {"method": "r²SCAN", "program": "our DFT code", "energy_above_hull_meV_per_atom": 0, "magnetic_order": "antiferromagnetic", "kind_of_order_is_decided_in_this_method": false}, "notes_on_the_results": {"notes": ["The remaining notes are on the crystal's structure and ground state.", "The magnetic order is undecided, since the lowest states are too close to rank with confidence."]}, "run_times": {"this_property": ["Our DFT code, r²SCAN single point with Bader charges (12 atoms, 512 k-points, spin-polarised): 75 s on 16 vCPUs (AMD EPYC)."]}}